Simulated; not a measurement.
{"formula": "Ca2Sb2O7", "space_group": "Fd-3m", "property": "electronic permittivity and Born charges", "method": {"name": "HSE06 perturbation theory, with the ions held, on the structure from r²SCAN", "program": "dft", "known_error": "In our tests of HSE06 on 19 crystals without moments, the electronic permittivity was typically 2% from the measured one, and at worst 35% too low."}, "notes": ["The indices and the reflectance, at normal incidence, hold well below the gap and above the vibrations, and the polarisability is by Clausius and Mossotti's relation.", "Tensors have x along a and y in the plane of a and b, and a Born tensor is that of the atom at its site's listed position, with a row for each direction of the field. An element's sites are numbered in the structure's order.", "The structure's stability wasn't tested in HSE06.", "The values leave out spin–orbit coupling."], "caution": "Some of these results are doubtful; see the notes after them.", "values": {"electronic_permittivity": 3.62, "refractive_index": 1.9, "principal_refractive_indices": [1.902, 1.902, 1.902], "birefringence": 0.0, "reflectance_below_the_gap": 0.097, "electronic_polarisability_Å3_per_formula_unit": 15.4, "electronic_permittivity_tensor": [[3.62, 0, 0], [0, 3.62, 0], [0, 0, 3.62]], "born_charges_e": [{"site": "Ca", "mean": 2.42, "tensor": [[2.42, 0.13, 0.13], [0.13, 2.42, 0.13], [0.13, 0.13, 2.42]]}, {"site": "Sb", "mean": 5.06, "tensor": [[5.06, 0.26, 0.26], [0.26, 5.06, 0.26], [0.26, 0.26, 5.06]]}, {"site": "O1", "mean": -2.34}, {"site": "O2", "mean": -2.1, "tensor": [[-1.76, 0, 0], [0, -2.28, -0.83], [0, -0.83, -2.28]]}]}, "structure": {"origin_choice": 2, "cell": {"a": 10.344}, "sites": [["Ca", "16c", 0, 0, 0], ["Sb", "16d", 0.5, 0.5, 0.5], ["O", "8a", 0.125, 0.125, 0.125], ["O", "48f", 0.4271, 0.125, 0.125]], "relaxed_in": "r²SCAN", "starting_structure": "a calculated one from the Materials Project"}, "ground_state": {"method": "r²SCAN", "program": "dft", "energy_above_hull_meV_per_atom": 27, "magnetic_order": "none"}, "notes_on_the_results": {"notes": ["Where the gap without exact exchange is narrow or closed, as it is here, HSE06's electronic permittivity can be far off.", "The remaining notes are on the crystal's structure and ground state.", "The crystal lies 27 meV per atom above another structure of this formula, one from the Materials Project in space group Imma.", "At its size, the gap in r²SCAN is typically 20 to 40% too narrow, by our tests, and can be under half the real one."]}, "run_times": {"this_property": ["HSE06 single point (22 atoms, 3×3×3 k-mesh): 22 s on 16 vCPUs (AMD EPYC).", "HSE06 DFPT permittivity and Born charges with their ground state (22 atoms, 3×3×3 k-mesh, 4×4×4 k-mesh for the field's response in a reduced basis, 2×2×2 k-mesh for the exact exchange in that response): 11 min on 32 vCPUs (AMD EPYC).", "Together these used 6.2 vCPU-hours."]}}